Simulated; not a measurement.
{"formula": "Cs4YbSn3Se9", "space_group": "R3", "property": "relaxed structure and formation energy", "method": {"name": "r²SCAN+rVV10", "program": "dft", "known_error": "On compounds with a large volume per atom in our tests, it missed measured formation enthalpies by 0.06 eV per atom and volumes by 1.7% on average. Its competing phases and elements may have used any of our builds. Put on one zero, their energies agreed within 0.13 meV per atom in nine of ten, but about one magnetic run in fifty ended in another state."}, "notes": ["A learned potential took the relaxation's first steps, and DFT finished it. No distortion of lower symmetry was looked for, except any that an order of spins or orbitals brings, so the crystal may be unstable against one.", "The values with spin–orbit coupling rest on a further run, with no atom moved. All the others leave it out.", "The hull is built from a list of measured and predicted phases of these elements, in the same method. Most of those were relaxed by a learned potential and then loosely by DFT, which in a few left the potential's cell as it was.", "A label such as Cs1 counts that element's sites, in the structure's order.", "The formation energy is relative to bcc Cs, fcc Yb, grey Sn and trigonal Se.", "Our list of phases has no other structure of this formula, so none was compared.", "r²SCAN binds trivalent Yb too weakly, by about 0.6 eV for each Yb atom beyond its usual error, and divalent YbCl₂ by 0.4, in our tests against measurement.", "Its two gaps alone don't show whether spin–orbit coupling has inverted the bands.", "With spin–orbit coupling a gap in r²SCAN+rVV10 is usually too narrow, unless the bands are inverted, so it needn't be nearer the real one than the gap without."], "caution": "Some of these results are doubtful; see the notes after them.", "values": {"formation_energy_eV_per_atom": -1.15, "energy_above_hull_meV_per_atom": 0, "cohesive_energy_eV_per_atom": 3.51, "band_gap_eV": 0.19, "gap_is_direct": true, "least_direct_gap_eV": 0.19, "density_g_per_cm3": 5.16, "volume_Å3_per_atom": 33.53, "magnetic_order": "none", "formation_energy_with_spin_orbit_eV_per_atom": -1.148, "band_gap_with_spin_orbit_eV": 0.08, "least_direct_gap_with_spin_orbit_eV": 0.08, "dimensions_of_bonding": 3, "is_polar": true, "nearest_neighbours_Å": {"Sn–Se": 2.5, "Yb–Se": 2.92, "Cs–Se": 3.66}, "neighbours": {"Cs1": "9 Se (3 at 3.80, 3 at 3.82 and 3 at 3.84 Å)", "Cs2": "9 Se at 3.66 to 4.32 Å, 3 Cs (2 at 4.12 and 1 at 4.23 Å) and 3 Sn (1 at 4.33, 1 at 4.38 and 1 at 4.41 Å)", "Yb": "6 Se (3 at 2.92 and 3 at 2.93 Å) [YbSe₆ octahedron, angles 78 to 99°]", "Sn": "4 Se at 2.50 to 2.61 Å [SnSe₄ tetrahedron, angles 100 to 119°]", "Se1": "2 Sn at 2.57 and 2.61 Å (103° apart) and 4 Cs (3 at 3.76 to 3.84 and 1 at 4.32 Å)", "Se2 and Se3": "1 Sn at 2.50 to 2.51 Å, 1 Yb at 2.92 to 2.93 Å and 4 Cs at 3.66 to 3.86 Å"}, "lowest_mixture_of_other_formulas": [{"formula": "Cs2Sn2Se5", "space_group": "C2/c", "share_of_atoms": 0.529, "formation_energy_eV_per_atom": -0.895, "structure_is_by_analogy": true}, {"formula": "Cs2SnSe3", "space_group": "C2/m", "share_of_atoms": 0.235, "formation_energy_eV_per_atom": -1.111, "structure_is_from": "the Materials Project"}, {"formula": "CsYb3Se4", "space_group": "P6_3/mmc", "share_of_atoms": 0.157, "formation_energy_eV_per_atom": -2.135, "structure_is_from": "the Materials Project"}, {"formula": "CsSnSe2", "space_group": "Pnma", "share_of_atoms": 0.078, "formation_energy_eV_per_atom": -0.961, "structure_is_from": "Alexandria"}], "energy_above_that_mixture_meV_per_atom": -4}, "structure": {"cell": {"a": 14.281, "c": 9.681}, "sites": [["Cs", "3a", 0, 0, 0], ["Cs", "9b", 0.0002, 0.4372, 0.3169], ["Yb", "3a", 0, 0, 0.4668], ["Sn", "9b", 0.0185, 0.5769, 0.9144], ["Se", "9b", 0.0369, 0.5966, 0.6499], ["Se", "9b", 0.0307, 0.1847, 0.3029], ["Se", "9b", 0.168, 0.1154, 0.6752]], "relaxed_in": "r²SCAN+rVV10", "before_relaxation": {"source": "a guess, made by putting other elements into another crystal's structure, and relaxing or resizing it with learned potentials", "space_group": "R3", "cell": {"a": 14.573, "c": 9.738}, "sites": [["Cs", "3a", 0, 0, 0], ["Cs", "9b", 0.0051, 0.4385, 0.3221], ["Yb", "3a", 0, 0, 0.4636], ["Sn", "9b", 0.0174, 0.5785, 0.9133], ["Se", "9b", 0.0372, 0.6007, 0.6507], ["Se", "9b", 0.0384, 0.1848, 0.3037], ["Se", "9b", 0.1692, 0.1164, 0.6679]]}}, "notes_on_the_results": {"notes": ["With a gap as narrow as this crystal's, r²SCAN+rVV10 can put the wrong valley lowest, as it does in Ge.", "Through its 6 Se, Yb shares corners with 6 Sn. Through its 4 Se, Sn shares corners with 2 Yb and 2 Sn (Sn–Se–Sn 103°). That count leaves out Cs.", "No moments survive from a start with parallel spins. The first, coarse run had moments, which died in the relaxation.", "The band gap is direct, at Γ. The valence bands are as high at the zone-boundary point k = (0.5, 0, 0.5), to within 0.01 eV. r²SCAN puts ytterbium's filled 4f states too high, so the real gap may be much wider than r²SCAN's. Here k is in the reciprocal axes of the conventional cell."]}, "run_times": {"relaxation_and_ground_state": ["The learned potential PET-MAD, first guess at the structure, which DFT may not use (17 atoms): 9 s on 4 vCPUs (AMD EPYC).", "r²SCAN+rVV10 single point, 3 runs (17 atoms): from 18 s (3×3×3 k-mesh, spin-polarised) to 23 s (128 k-points) on 16 vCPUs (Intel Xeon), summing to 62 s.", "r²SCAN+rVV10 single point, 2 runs (17 atoms, 3×3×3 k-mesh): 21 s and 38 s (light settings) on 4 vCPUs (Intel Xeon).", "r²SCAN+rVV10 relaxation, 2 runs (17 atoms, 4×4×4 k-mesh, spin-polarised, 8 steps): 1.7 to 2.2 min each on 16 vCPUs (Intel Xeon).", "r²SCAN+rVV10 single point (17 atoms, 3×3×3 k-mesh, spin-polarised, light settings): 59 s on 16 vCPUs (Intel Xeon).", "r²SCAN+rVV10 single point with band energies, 2 runs (17 atoms, 54 k-points): 34 s (bands at 41 k-points) and 36 s (bands at 31 k-points) on 16 vCPUs (Intel Xeon).", "r²SCAN+rVV10+SOC single point with band energies, 2 runs (17 atoms, 3×3×3 k-mesh): 35 s (with a search for the band edges over many further k-points) and 51 s (bands at 9 k-points) on 16 vCPUs (Intel Xeon).", "Together these used 2.4 vCPU-hours."]}}